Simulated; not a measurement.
{"material": "amorphous Si₅₄H₄₆ at 1.704 g/cm³", "nominal_atomic_percent": {"H": 46.0, "Si": 54.0}, "how_its_cells_were_made": "Learned potentials (NEPs) cooled 6 melts of about 148 atoms (starting temperature 2200 to 2500 K) at 5.1 to 21 K/ps, at the stated density. Of several coolings of each, the amorphous one of lowest energy was annealed by the learned potential PET-MAD. The amorphous ones were 6 from NEP89. VASP, in r²SCAN+rVV10 without spin, then relaxed each glass's atoms at 0 K. Springs hindered gas molecules from forming while it was hot. The density is an input. So fast a quench leaves far more dangling bonds than a real film has, and the composition may really crystallise or unmix.", "cell": "Number 5 of 6. One cell's values scatter about the glass's.", "atoms_in_the_cell": {"H": 68, "Si": 80}, "structure": {"method": "A learned potential's quench, last relaxed in r²SCAN+rVV10 by our DFT code.", "cubic_cell_side_angstrom": 13.116, "positions_angstrom": {"H": [[7.15, 9.05, 4.38], [1.37, 5.04, 2.01], [0.34, 6.21, 5.01], [8.02, 3.34, 1.46], [12.7, 10.02, 5.96], [9.6, 0.39, 11.0], [11.45, 8.09, 2.74], [1.08, 7.36, 3.03], [12.45, 0.96, 11.35], [9.08, 11.93, 4.77], [3.73, 3.03, 6.12], [0.85, 12.79, 10.89], [4.63, 4.34, 1.1], [12.9, 6.59, 9.37], [0.61, 0.29, 6.13], [0.91, 5.72, 7.43], [4.42, 5.82, 3.62], [10.14, 2.43, 1.44], [1.31, 9.68, 2.97], [0.27, 10.83, 10.02], [6.09, 7.9, 0.57], [11.44, 4.84, 11.49], [12.02, 7.06, 7.17], [2.4, 11.86, 6.48], [9.27, 6.99, 5.37], [8.52, 10.31, 2.67], [0.08, 11.68, 7.78], [12.53, 4.61, 6.01], [10.34, 11.34, 1.52], [10.95, 4.91, 0.85], [10.56, 5.19, 4.47], [8.02, 6.83, 12.11], [12.37, 1.47, 3.15], [3.25, 4.11, 4.35], [10.86, 12.32, 8.7], [1.28, 2.06, 8.79], [9.08, 1.63, 9.43], [0.71, 7.85, 0.27], [7.23, 8.4, 2.17], [4.08, 12.46, 8.29], [12.9, 11.82, 12.54], [0.73, 12.82, 3.39], [11.78, 9.86, 8.53], [3.71, 8.2, 1.94], [11.99, 12.38, 2.92], [1.28, 3.09, 6.02], [1.27, 5.59, 11.48], [2.9, 11.64, 10.52], [9.77, 8.77, 7.35], [12.02, 10.12, 3.69], [8.07, 7.08, 7.12], [12.84, 3.6, 9.1], [2.0, 4.2, 8.65], [0.21, 8.76, 11.22], [12.23, 6.85, 11.35], [11.27, 0.11, 6.49], [11.4, 9.9, 12.9], [11.35, 1.75, 8.65], [9.8, 1.11, 4.71], [11.34, 3.63, 2.99], [6.68, 11.06, 5.09], [10.86, 8.66, 5.23], [10.55, 10.93, 6.73], [10.69, 10.22, 10.6], [10.57, 5.26, 6.74], [13.01, 10.69, 1.53], [3.47, 5.3, 6.17], [12.16, 2.27, 6.4]], "Si": [[10.1, 4.73, 8.04], [7.14, 3.08, 2.64], [5.5, 0.85, 5.05], [7.07, 2.07, 12.05], [5.84, 6.45, 0.89], [4.69, 5.98, 6.72], [2.57, 12.22, 0.91], [3.24, 0.9, 4.52], [10.65, 1.24, 0.71], [9.17, 0.02, 3.91], [2.98, 0.96, 12.61], [4.25, 9.42, 2.64], [12.19, 9.19, 4.83], [7.84, 1.69, 8.6], [3.24, 8.27, 9.29], [7.39, 4.89, 4.1], [0.16, 6.88, 7.96], [1.31, 3.54, 2.07], [11.41, 3.16, 9.11], [7.06, 0.82, 3.27], [12.59, 2.92, 3.36], [8.17, 12.84, 7.39], [10.78, 7.12, 11.57], [2.16, 12.47, 3.2], [4.6, 8.19, 6.05], [3.27, 8.52, 11.64], [10.46, 9.43, 11.84], [1.46, 8.79, 7.87], [10.7, 12.6, 2.22], [6.46, 4.52, 6.25], [10.2, 6.16, 0.55], [7.22, 11.55, 9.1], [4.14, 6.31, 12.36], [8.78, 7.96, 8.1], [10.12, 7.51, 2.41], [9.59, 6.42, 9.63], [12.31, 2.04, 12.38], [12.97, 3.25, 5.64], [2.29, 13.0, 10.6], [2.42, 4.66, 11.75], [5.17, 11.51, 7.95], [4.39, 2.33, 8.85], [6.36, 12.13, 6.08], [3.14, 2.96, 3.4], [8.42, 3.92, 11.76], [6.12, 12.16, 11.02], [10.8, 3.51, 11.33], [8.31, 9.67, 12.68], [5.19, 1.46, 0.29], [2.06, 0.19, 6.46], [1.09, 8.91, 12.4], [9.42, 6.11, 4.19], [4.99, 9.24, 8.09], [6.65, 8.71, 11.27], [8.49, 9.08, 1.83], [4.25, 6.22, 8.97], [0.02, 10.45, 8.61], [5.81, 6.5, 10.69], [0.74, 7.54, 4.47], [1.45, 2.78, 12.96], [4.61, 11.02, 1.0], [7.87, 3.97, 8.0], [7.63, 5.18, 10.01], [4.92, 10.21, 11.91], [7.13, 9.25, 9.05], [5.81, 8.48, 4.11], [2.36, 8.75, 5.67], [7.61, 11.92, 12.84], [6.09, 1.29, 10.11], [5.77, 6.33, 3.22], [4.93, 3.11, 1.89], [10.42, 12.3, 7.28], [2.41, 10.24, 3.83], [6.18, 12.73, 1.39], [7.98, 5.74, 0.03], [5.11, 2.65, 6.57], [0.67, 10.99, 0.29], [8.94, 0.6, 12.32], [2.41, 1.1, 8.61], [3.18, 4.25, 9.55]]}}, "density": {"method": "It's an input.", "g_per_cm3": 1.7}, "pressure": {"method": "The static pressure at that density, in r²SCAN+rVV10 by our DFT code.", "known_error": "It was within 1.5 GPa of VASP's in 19 films. It depends on the quench, and isn't a prediction of a deposited film's stress.", "gpa": 1.3}, "thermal_conductivity": {"method": "Calculated by the harmonic theory of Allen and Feldman, in r²SCAN+rVV10 without spin, by our plane-wave PAW DFT code. That relaxed the cell's atoms again at its volume, to 0.003 eV/Å, and found its force constants by perturbation theory, at 500 eV and the k-point (¼, ¼, ¼). They were interpolated to 4×4×4 wavevectors, with the long-ranged forces of the Born charges. A mode's diffusivity sums its couplings to the others by the heat flux, and we gave that sum's delta function a Gaussian's standard deviation of 1.1 meV, which is four spacings of the lower half of the modes. The modes have Bose–Einstein statistics, and the structure is frozen at every temperature. Anharmonicity, the long free paths of sound waves, any electrons' heat and a film's interfaces are left out.", "known_error": "It failed its check, and can read far too low. For 17 films of silicon nitride, silicon and carbon at room temperature, it gave a median 0.7 of the measured value, and 0.4 to 1.0 for eight in ten. It told them apart no better than one constant does. Hydrogenated silicon came out at a third of the measured value, and a bulk diamond-like carbon at under a tenth. Three carbon films read 0.8 to 1.5 at room temperature, and 0.4 to 0.9 at 100 K.", "at_300_k_w_per_m_k": 0.434, "along_x_y_and_z_at_300_k_w_per_m_k": [0.346, 0.458, 0.499], "by_temperature_w_per_m_k": {"100 K": 0.272, "150 K": 0.341, "200 K": 0.385, "250 K": 0.414, "300 K": 0.434, "400 K": 0.458, "500 K": 0.472, "600 K": 0.48}}, "dielectric_response": {"method": "Perturbation theory in r²SCAN+rVV10 by our DFT code, on a shifted 2×2×2 mesh, with the ions' part from the harmonic modes at Γ. One soft mode can dominate that part in a cell.", "known_error": "These weren't checked against measurements, and defect levels in a quenched cell's gap can inflate them. In 16 cells the electronic constant was a median 7% above that of a method in VASP, and the static one 11%.", "electronic_dielectric_constant": 7.01, "static_dielectric_constant": 8.04, "mean_born_charges_e": {"H": -0.49, "Si": 0.42}}, "run_times": ["r²SCAN+rVV10 relaxation, perturbation theory with a field and Allen–Feldman sums in our DFT code (148 atoms): 2,394 s on 16 vCPUs (AMD EPYC)."]}